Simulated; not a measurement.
{"title": "A matched pair for the selective deposition of Mo: MoCl₅, with FC₆H₄NH₂ as the inhibitor, on Mo(110) and on Al₂O₃", "precursor": "MoCl₅ [molybdenum pentachloride]", "inhibitor": "FC₆H₄NH₂ [4-fluoroaniline]", "method": "Plane-wave PAW DFT, on periodic slabs. Learned potentials quenched any glass and proposed the poses and paths, and r²SCAN+rVV10 refined the lowest, so it gives the structures, bond lengths and charges. The other functionals' energies are single points on those structures, with hybrids only where the slab has a gap. A lower pose or path may exist, and only a few sorts of first reaction were searched. On a layer those were up to three sorts at what is left of the surface, and one attack on the inhibitor.", "known_errors": "Such calculations failed our test of whether they predict a measured selectivity. A kinetic rule, which we fixed beforehand, turned their energies into a call of growth on one surface, on the other, or with no selectivity. It was right for 22 of 50 published cases (44%), where always saying “no selectivity” is right for 25. Of the 25 selective cases it got 6 and had 3 backwards, and it called 9 of the other 25 selective. Where all the functionals agreed it was right for 19 of 38. On 24 further cases it got 11, as does that same guess. This tests the slabs, the energies and that rule together, and says nothing of any one energy's accuracy. The simpler comparisons of rates that are given here weren't tested themselves, and neither they nor the methods' agreement should be read as a forecast of whether or where a film grows. Each surface is one small, ideal patch, which is taken to stay as it is. A rate is that of the most reactive site that was found, however scarce, so a face with few such sites can seem as reactive as one with many. Steps, grain boundaries, dirt, later reactions, the precursor's decomposition in the gas and the growth of nuclei are left out, so a ratio of first steps' rates isn't a film's selectivity. This method's transition states missed our check against measurements: r²SCAN+rVV10 put 18 of 19, mostly of small molecules on silicon and metals, lower against the gas than experiments do, and was off by 0.38 eV on average (76% of their mean size, or 3.7 decades in a rate at 250 °C), and rev-vdW-DF2 by 0.30 eV (59%). A second check judged r²SCAN+rVV10's mean errors by pass marks that we fixed beforehand. Its measurements are mostly of small molecules, and its desorptions mostly of weakly bound ones, near 200 K. The 55 free-energy barriers to desorption from metals were 22% off, mostly too high, which passes, but is no better than guessing one value for all (rev-vdW-DF2 was 30% off, mostly too low, and misses). Without Au and Ag r²SCAN+rVV10's error is 32%, which would miss. The 31 on bare oxides and graphite were 18% off, which passes (rev-vdW-DF2 was 29% off, and misses). The 20 prefactors of desorption were 1.5 decades off, mostly too high, which only just passes, but is no better than guessing one value for all. The 16 free-energy barriers to a first reaction on metals were 26% off, mostly too low, which misses (rev-vdW-DF2 was 26% off, mostly too low, and misses). The 14 free-energy barriers to a layer's decomposition on metals were 51% off, mostly too high, which misses, and is no better than guessing one value for all (rev-vdW-DF2 was 50% off, and misses). The worst was four times too high, in a perfect layer that left its fragments no free site, and 3 more layers gave no value. The 10 chances that a precursor reacts at a collision were 4.2 decades off, too high in 8, which misses, and is no better than guessing one value for all (rev-vdW-DF2 was 4.0 decades off, too high in 8, and misses). About half of those references are our estimates from the dose that saturates a face, whereas the calculation is for its best site. The 12 chances that H₂ or CH₄ reacts at a collision with a metal were 1.6 decades off, too high in 12, which passes (rev-vdW-DF2 was 1.0 decades off, too high in 10, and passes). The 43 full layers' densities were 27% off, which misses. On metals the outcome was right for 42 of 43 molecules that react on heating, and 18 of 27 that leave whole, which misses. Another 5 of its slowest cases hadn't ended. No rate was checked for a precursor of Mo, Ru or Hf, on a native oxide, or for any precursor on a layer. The Al₂O₃ slab isn't in its lowest form. The values here count from the slab as it was prepared, unless they say otherwise.", "definitions": "Energies are electronic ones, in eV, with no zero-point term. A binding energy, a top and a reaction energy count from the surface and the molecule apart, and are negative where they lie lower. A reaction's top is its highest saddle, or what stands in for one, and its products may lie higher still. Its barrier is that top above the whole molecule's bound state, as it's given. No barrier was searched between that state and the gas or a path's start, so the desorption barrier is taken as the binding's size. A reaction's values are those of the site where its path was followed, and its product may lie lower at another. A table of the fastest reaction's rates takes each method's own fastest at each temperature. But on a layer each reaction's way in from the gas was followed too, and gives the top where it's the harder step. A layer's loss counts from the intact layer, with any co-reactant apart. It's that of one of the better-held molecules, so a weaker one may go sooner, and the last ones later. A method that has no value for it is given r²SCAN+rVV10's in the fates. Those and the uptakes are a freshly dosed layer's, before any co-reactant. A star marks what is bound to the surface, and ·H a molecule or ligand that has taken up a hydrogen.", "rates": {"about": "Rates are by transition-state theory, from each named method's energies on r²SCAN+rVV10's structures, with a value for each temperature. The spread is the range of the methods' logarithms. rev-vdW-DF2 and optB88-vdW are close kin, so their agreement shows little. Gases are ideal, with their translation, rigid rotation, symmetry number and spin. Calculated vibrations are r²SCAN+rVV10's harmonic ones, of the whole molecule and of the surface's light atoms that it engages. A small imaginary one counts as real, and any under 50 cm⁻¹ is raised to that. Vibrations from the clean face are r²SCAN+rVV10's harmonic ones for the same sort of state without the inhibitor, so they leave out any entropy that crowding takes. Estimated vibrations come from a rule of ours, which turns a gas's rigid motions into soft vibrations and is fitted to calculated ones, so their prefactors are only typical ones. On 919 calculated states, most of them outside that fit, it misses the free energy's thermal part by 12% on average (about 13-fold in a rate at 280 °C), and by far more with bulky ligands, so it's shifted to match a like calculated state where there is one. Every site is taken to cover 0.2 nm², to match the calculated one, to ignore its neighbours and to trap each molecule that strikes it while it's empty. Desorption follows from that by detailed balance. “At once” marks a constant over kT/h, about 10¹³ s⁻¹, where this theory fails and no spread is given. A reaction's rate is how fast an unreacted site is converted for good, if that were its only reaction. A product can fall back until its by-product leaves, or until a further step uses it up, which is assumed to take a second. Only the time that a site spends unreacted is counted, so a rate can exceed that step's. A reaction with no barrier, whose product lies below the bound molecule, is taken straight from the gas, with no wait as that molecule, so its rate is an upper limit. A layer's group that leaves as a molecule counts as lost only once it's in the gas. An H atom that splits off an arriving molecule on a metal is assumed not to return. The rate includes the wait for a molecule, so it can't exceed the collisions, and methods that all reach that limit may still differ on the barrier. Tunnelling, other conformers and a weakly bound molecule's free gliding are left out, so the spread isn't the whole error. These are single steps on an ideal face, and not rates of growth.", "celsius": [250, 400, 550], "pressures_Pa": {"precursor": 10, "inhibitor": 100}}, "surfaces": {"Mo(110)": {"is": "bare Mo(110)", "work_function_eV": {"r²SCAN+rVV10": 4.74}}, "Al₂O₃": {"is": "amorphous Al₂O₃ with 7.2 OH per nm²", "note": "This is one patch of 1.1 nm² of one glass, whose sites differ from each other and from other patches'.", "its_form_here": "These are the values of another form of the surface, 0.15 eV below the prepared one in r²SCAN+rVV10, to which it relaxed once a molecule was taken off.", "slab's_band_edges_from_the_vacuum_eV": {"r²SCAN+rVV10": {"highest_filled": -6.02, "lowest_empty": -1.62}, "HSE06-D3(BJ)": {"highest_filled": -6.81, "lowest_empty": -1.44}}}}, "precursor_on_the_clean_surfaces": {"Mo(110)": {"cell": "1.12 nm², 64 atoms before the gas, 3×3 k-points and 510 eV", "doubts": ["Some of these results are doubtful; see the notes after them."], "whole_molecule": {"held_by": "4 bonds between its Mo and the face's Mo and 8 bonds between its Cl and the face's Mo", "shortest_distances_Å": {"its Mo to the face's Mo": 2.58, "its Cl to the face's Mo": 2.41}, "its_most_stretched_bond": "Mo–Cl, by 16%", "bader_charge_of_the_bound_molecule_e": -1.8, "binding_energy_eV": {"r²SCAN+rVV10": -6.78, "rev-vdW-DF2": -6.31, "optB88-vdW": -6.23, "spread": "0.55 eV (8%)"}, "vibrations": "calculated", "desorption": {"log10_prefactor_per_second_at_400_C": 17.4, "log10_rate_constant_per_second": {"r²SCAN+rVV10": [-46.6, -32.3, -23.3], "rev-vdW-DF2": [-42.0, -28.8, -20.4], "optB88-vdW": [-41.3, -28.2, -19.9], "spread": [5.3, 4.1, 3.4]}}}, "fastest_reaction_by_r²SCAN+rVV10_at_400_C": {"equation": "MoCl₅ → MoCl₄* + Cl*", "doubts": ["Some of these results are doubtful; see the notes after them."], "sort": "scission of its Mo–Cl bond", "bader_charge_of_the_gas's_atoms_at_its_end_e": -2.19, "reaction_energy_eV": {"r²SCAN+rVV10": -7.56, "rev-vdW-DF2": -6.98, "optB88-vdW": -6.85, "spread": "0.71 eV (9%)"}, "vibrations": "calculated", "notes_on_the_results": {"doubts": ["No barrier was found on the path to its product, so its rate is an upper limit."]}}, "notes_on_the_results": {"doubts": ["The search for poses also met a reacted state (MoCl₅ → MoCl₃* + Cl* + Cl*) at about -7.7 eV in r²SCAN+rVV10, below the bound molecule and every product on the surface that is given. No path to it is given, so the molecule may be held more firmly than these values and rates suggest."]}}}, "inhibitor_on_the_clean_surfaces": {"Mo(110)": {"cell": "1.12 nm², 64 atoms before the gas, 3×3 k-points and 570 eV", "whole_molecule": {"held_by": "8 bonds between its C and the face's Mo and 1 bond between its N and the face's Mo", "shortest_distances_Å": {"its C to the face's Mo": 2.16, "its N to the face's Mo": 2.3}, "its_most_stretched_bond": "C–C, by 6%", "bader_charge_of_the_bound_molecule_e": -1.14, "binding_energy_eV": {"r²SCAN+rVV10": -3.29, "rev-vdW-DF2": -2.98, "optB88-vdW": -2.78, "spread": "0.51 eV (16%)"}, "vibrations": "calculated", "desorption": {"log10_prefactor_per_second_at_400_C": 18.9, "log10_rate_constant_per_second": {"r²SCAN+rVV10": [-12.6, -5.5, -1.1], "rev-vdW-DF2": [-9.7, -3.3, 0.7], "optB88-vdW": [-7.7, -1.7, 2.0], "spread": [4.9, 3.8, 3.1]}}}, "fastest_reaction_by_r²SCAN+rVV10_at_400_C": {"equation": "FC₆H₄NH₂ → C₆H₅FN* + H*, by N–H scission", "doubts": ["Some of these results are doubtful; see the notes after them."], "sort": "scission of its N–H bond", "lengths_at_its_top_Å": {"N–H, parting": 1.41}, "bader_charge_of_the_gas's_atoms_at_its_end_e": -2.01, "reaction_energy_eV": {"r²SCAN+rVV10": -3.88, "rev-vdW-DF2": -3.43, "optB88-vdW": -3.21, "spread": "0.67 eV (17%)"}, "vibrations": "calculated", "log10_prefactor_per_second_at_400_C": 13.5, "notes_on_the_results": {"doubts": ["Its reaction energy is that of a lower form of the product, to which no way was calculated."]}}, "other_reactions": [{"equation": "FC₆H₄NH₂ → C₆H₅FN* + H*, by C–H scission", "r²SCAN+rVV10": {"reaction_energy_eV": -3.36}}]}, "Al₂O₃": {"cell": "1.11 nm², 111 atoms before the gas, 1×1 k-points and 570 eV", "whole_molecule": {"held_by": "1 bond between its N and the face's Al", "shortest_distances_Å": {"its N to the face's Al": 2.1}, "bader_charge_of_the_bound_molecule_e": 0.03, "binding_energy_eV": {"r²SCAN+rVV10": -1.45, "rev-vdW-DF2": -1.3, "optB88-vdW": -1.52, "HSE06-D3(BJ)": -1.49, "ωB97M-V": -1.54, "spread": "0.24 eV (17%)"}, "vibrations": "calculated", "desorption": {"log10_prefactor_per_second_at_400_C": 18.2, "log10_rate_constant_per_second": {"r²SCAN+rVV10": [5.8, 8.5, 10.3], "rev-vdW-DF2": [7.2, 9.7, 11.2], "optB88-vdW": [5.1, 8.0, 9.9], "HSE06-D3(BJ)": [5.3, 8.2, 10.0], "ωB97M-V": [4.9, 7.9, 9.7], "spread": [2.3, 1.8, 1.5]}}}, "fastest_reaction_by_r²SCAN+rVV10_at_400_C": {"equation": "OH* + FC₆H₄NH₂ → C₆H₅FN* + H₂O", "sort": "condensation of its N–H with the face's O–H group", "lengths_at_its_top_Å": {"N–H, parting": 1.31, "H–O, forming": 1.21, "Al–N, forming": 2.0}, "reaction_energy_with_the_by_product_in_the_gas_eV": {"r²SCAN+rVV10": 0.2, "rev-vdW-DF2": 0.22, "optB88-vdW": 0.06, "HSE06-D3(BJ)": 0.06, "ωB97M-V": 0.11, "spread": "0.16 eV (80%)"}, "the_same_with_the_product_settled_to_a_lower_form_which_the_rates_do_not_use_eV": {"r²SCAN+rVV10": -0.02, "rev-vdW-DF2": 0.03, "optB88-vdW": -0.13, "HSE06-D3(BJ)": -0.2, "ωB97M-V": -0.1, "spread": "0.23 eV"}, "desorption_barrier_of_the_by_product_eV": {"r²SCAN+rVV10": 0.51, "rev-vdW-DF2": 0.45, "optB88-vdW": 0.49, "HSE06-D3(BJ)": 0.5, "ωB97M-V": 0.48, "spread": "0.06 eV (12%)"}, "vibrations": "calculated", "log10_prefactor_per_second_at_400_C": 12.4}, "other_reactions": [{"equation": "FC₆H₄NH₂ → C₆H₅FN* + H*, by N–H scission", "r²SCAN+rVV10": {"reaction_energy_eV": -0.45}, "notes_on_the_results": {"doubts": ["At 400 °C its product mostly falls back."]}}]}}, "inhibitor_layers": {"Mo(110)": {"form": "a layer of C₆H₅NF from FC₆H₄NH₂, held by N–Mo and C–Mo bonds (FC₆H₄NH₂ → C₆H₅NF* + ½ H₂)", "molecules_in_the_cell": 4, "molecules_per_nm2": 2.6, "height_Å": 3.3, "bonds_to_the_face": {"N–Mo": {"for_each_molecule": 2.0, "mean_Å": 2.19}, "C–Mo": {"for_each_molecule": 8.2, "mean_Å": 2.41}}, "share_of_the_face_hidden_from_above": 0.94, "widest_opening_from_above_Å": 1.2, "widest_opening_with_one_missing_Å": 4.7, "energy_of_adding_the_first_eV": {"r²SCAN+rVV10": -3.13, "rev-vdW-DF2": -2.84, "optB88-vdW": -2.65, "spread": "0.48 eV (15%)"}}, "Al₂O₃": {"form": "a layer of C₆H₅NF from FC₆H₄NH₂, held by N–Al bonds, in place of some of the face's OH (FC₆H₄NH₂ + OH* → C₆H₅NF* + H₂O)", "molecules_in_the_cell": 4, "molecules_per_nm2": 3.6, "height_Å": 4.0, "bonds_to_the_face": {"N–Al": {"for_each_molecule": 1.2, "mean_Å": 1.95}}, "share_of_the_face_hidden_from_above": 0.91, "widest_opening_from_above_Å": 1.7, "widest_opening_with_one_missing_Å": 3.0, "face's_protons_left_in_the_cell": {"O–H": 3}, "energy_of_adding_the_first_eV": {"r²SCAN+rVV10": 0.04, "rev-vdW-DF2": 0.06, "optB88-vdW": -0.1, "HSE06-D3(BJ)": -0.12, "ωB97M-V": -0.03, "spread": "0.18 eV"}, "loss_by_heat": {"equation": "FC₆H₄NH₂* → FC₆H₄NH₂", "doubts": ["Some of these results are doubtful; see the notes after them."], "reaction_energy_with_the_by_product_in_the_gas_eV": {"r²SCAN+rVV10": 1.44, "rev-vdW-DF2": 1.23, "optB88-vdW": 1.52, "HSE06-D3(BJ)": 1.52, "ωB97M-V": 1.55, "spread": "0.32 eV (22%)"}, "vibrations": "estimated", "log10_rate_per_molecule_per_second": {"r²SCAN+rVV10": [5.6, 8.5, 10.4], "rev-vdW-DF2": [7.6, 10.1, 11.6], "optB88-vdW": [4.8, 7.9, 9.8], "HSE06-D3(BJ)": [4.9, 8.0, 9.9], "ωB97M-V": [4.5, 7.7, 9.7], "spread": [3.1, 2.4, 1.9]}, "notes_on_the_results": {"doubts": ["Its energy rises all the way to its products, with no transition state.", "The layer is crowded, in that its weakest molecule gains 0.3 eV less than a lone one in r²SCAN+rVV10. Any one molecule's loss can relieve that, so a fast loss may only thin the layer."]}}, "notes_on_the_results": {"doubts": ["At 200 °C, with the inhibitor at 100 Pa and what it gives off at 0.1 Pa, this layer's free energy is about 0.5 eV a cell above that of a layer of 2 molecules, by r²SCAN+rVV10 and a lone molecule's thermal terms. So it would fill only with more of the inhibitor, or less of that gas."]}}}, "precursor_on_a_full_layer": {"Mo(110)": {"cell": "1.54 nm², with 140 atoms in the slab and its layer, 2×2 k-points and a cutoff of 570 eV", "doubts": ["Some of these results are doubtful; see the notes after them."], "not_searched": ["No further reaction was searched, since in the learned potential the precursor reacts freely with the face itself."], "whole_molecule": {"held_by": "the charge that it has traded with the surface, with hydrogen bonding of its Cl to an inhibitor's H", "shortest_distances_Å": {"its Cl to an inhibitor's H": 2.49}, "height_of_its_Mo_above_the_undisturbed_layer's_highest_heavy_atom_Å": 1.3, "bader_charge_of_the_bound_molecule_e": -0.86, "binding_energy_eV": {"r²SCAN+rVV10": -2.01, "rev-vdW-DF2": -1.51, "optB88-vdW": -1.76, "spread": "0.50 eV (25%)"}, "vibrations": "estimated", "desorption": {"log10_prefactor_per_second_at_400_C": 16.8, "log10_rate_constant_per_second": {"r²SCAN+rVV10": [-1.2, 2.9, 5.4], "rev-vdW-DF2": [3.7, 6.6, 8.5], "optB88-vdW": [1.3, 4.8, 7.0], "spread": [4.9, 3.7, 3.1]}}}, "fastest_reaction_by_r²SCAN+rVV10_at_400_C": {"doubts": ["Some of these results are doubtful; see the notes after them."], "sort": "scission of its Mo–Cl bond", "lengths_at_its_top_Å": {"Mo–Cl, parting": 2.79}, "reaction_energy_eV": {"r²SCAN+rVV10": -3.08, "rev-vdW-DF2": -2.46, "optB88-vdW": -2.62, "spread": "0.62 eV (20%)"}, "vibrations": "from the clean face and estimated", "notes_on_the_results": {"doubts": ["A constrained structure stands in for its transition state, so its rate is rough.", "Its top is a structure with its reacting bonds held near the proposed lengths, since DFT's own scan from there met no smooth crest (a tenth of such scans rose by over 0.2 eV and then fell).", "The search moved inhibitors by up to 3.9 Å across the face, and the energies include that. No barrier to those moves was calculated, so the layer may block more than this shows.", "Other bonds changed too, or an inhibitor was pushed up, and the energies include that."]}}, "other_reactions": [{"equation": "MoCl₅ → its products* (Mo–Cl parted)", "doubts": ["Some of these results are doubtful; see the notes after them."], "r²SCAN+rVV10": {"reaction_energy_eV": -2.7}, "notes_on_the_results": {"doubts": ["No barrier was found.", "That nothing hinders its way from the gas is the learned potential's finding alone.", "The search moved inhibitors by up to 3.9 Å across the face, and the energies include that. No barrier to those moves was calculated, so the layer may block more than this shows."]}}], "notes_on_the_results": {"doubts": ["The bound precursor is partly or wholly an ion, with no bond to the face or the layer. Such ions repel, so this binding holds only for about one to a cell, and doesn't show that they would fill the sites. No hybrid checked that transfer of charge, which semilocal functionals tend to overstate."]}}, "Al₂O₃": {"note": "These take the layer as given, though r²SCAN+rVV10 doesn't show it to stay at 250 or 400 or 550 °C.", "cell": "1.11 nm², with 155 atoms in the slab and its layer, 1×1 k-points and a cutoff of 570 eV", "doubts": ["Some of these results are doubtful; see the notes after them."], "whole_molecule": {"held_by": "the charge that it has traded with the surface, with hydrogen bonding of its Cl to the face's H and hydrogen bonding of its Cl to an inhibitor's H", "shortest_distances_Å": {"its Cl to an inhibitor's H": 2.48, "its Cl to the face's H": 2.31}, "height_of_its_Mo_above_the_undisturbed_layer's_highest_heavy_atom_Å": -2.9, "bader_charge_of_the_bound_molecule_e": -0.83, "binding_energy_eV": {"r²SCAN+rVV10": -1.19, "rev-vdW-DF2": -0.64, "optB88-vdW": -1.03}, "vibrations": "estimated", "desorption": {"log10_prefactor_per_second_at_400_C": 16.5, "log10_rate_constant_per_second": {"r²SCAN+rVV10": [6.4, 8.7, 10.1], "rev-vdW-DF2": [11.7, 12.8, "at once"], "optB88-vdW": [8.0, 9.9, 11.1], "HSE06-D3(BJ)": [4.5, 7.2, 8.9], "spread": [7.2, 5.6, null]}}}, "other_reactions": [{"doubts": ["Some of these results are doubtful; see the notes after them."], "r²SCAN+rVV10": {"reaction_energy_eV": -0.21}, "notes_on_the_results": {"doubts": ["At 400 °C its product mostly falls back.", "Its saddle wasn't followed down to the reactants and the products."]}}], "notes_on_the_results": {"doubts": ["The bound precursor is partly or wholly an ion, with no bond to the face or the layer. Such ions repel, so this binding holds only for about one to a cell, and doesn't show that they would fill the sites.", "D3's coefficients for Mo switch near these structures, by a step of about 0.11 eV for each such atom, so HSE06-D3(BJ)'s values are less sure."]}}}, "precursor_on_a_layer_with_one_molecule_missing": {"Mo(110)": {"cell": "1.54 nm², with 127 atoms in the slab and its layer, 2×2 k-points and a cutoff of 570 eV", "not_searched": ["No further reaction was searched, since in the learned potential the precursor reacts freely with the face itself."], "whole_molecule": {"held_by": "bonding of its Mo to the face's Mo, bonding of its Cl to the face's Mo and hydrogen bonding of its Cl to an inhibitor's H", "shortest_distances_Å": {"its Cl to the face's Mo": 2.44, "its Mo to the face's Mo": 2.63}, "height_of_its_Mo_above_the_undisturbed_layer's_highest_heavy_atom_Å": -0.8, "bader_charge_of_the_bound_molecule_e": -1.78, "binding_energy_eV": {"r²SCAN+rVV10": -5.32, "rev-vdW-DF2": -4.75, "optB88-vdW": -4.62, "spread": "0.70 eV (13%)"}, "vibrations": "estimated", "desorption": {"log10_prefactor_per_second_at_400_C": 18.1, "log10_rate_constant_per_second": {"r²SCAN+rVV10": [-31.9, -20.8, -13.7], "rev-vdW-DF2": [-26.4, -16.5, -10.2], "optB88-vdW": [-25.1, -15.5, -9.4], "spread": [6.8, 5.3, 4.3]}}}, "fastest_reaction_by_r²SCAN+rVV10_at_400_C": {"equation": "MoCl₅ → its products* (Mo–Cl parted)", "doubts": ["Some of these results are doubtful; see the notes after them."], "sort": "the reaction of a pose as DFT relaxed it", "vibrations": "estimated", "notes_on_the_results": {"doubts": ["No barrier was found on the path to its product, so its rate is an upper limit.", "That nothing hinders its way from the gas is the learned potential's finding alone."]}}, "other_reactions": [{"equation": "MoCl₅ → MoCl₄* + Cl*", "notes_on_the_results": {"doubts": ["At 400 °C its product mostly falls back."]}}]}, "Al₂O₃": {"note": "These take the layer as given, though r²SCAN+rVV10 doesn't show it to stay at 250 or 400 or 550 °C.", "cell": "1.11 nm², with 144 atoms in the slab and its layer, 1×1 k-points and a cutoff of 570 eV", "doubts": ["Some of these results are doubtful; see the notes after them."], "whole_molecule": {"held_by": "bonding of its Cl to the face's Al, bonding of its Mo to an inhibitor's N, hydrogen bonding of its Cl to the face's H and hydrogen bonding of its Cl to an inhibitor's H", "shortest_distances_Å": {"its Cl to the face's H": 2.39, "its Mo to an inhibitor's N": 2.37, "its Cl to the face's Al": 2.38}, "height_of_its_Mo_above_the_undisturbed_layer's_highest_heavy_atom_Å": -2.3, "bader_charge_of_the_bound_molecule_e": -0.98, "binding_energy_eV": {"r²SCAN+rVV10": -1.55, "rev-vdW-DF2": -0.83, "optB88-vdW": -1.22, "HSE06-D3(BJ)": -1.72, "spread": "0.89 eV (57%)"}, "vibrations": "estimated", "desorption": {"log10_prefactor_per_second_at_400_C": 19.1, "log10_rate_constant_per_second": {"r²SCAN+rVV10": [4.7, 7.9, 10.0], "rev-vdW-DF2": [11.7, "at once", "at once"], "optB88-vdW": [7.9, 10.4, 12.0], "HSE06-D3(BJ)": [3.1, 6.7, 8.9], "spread": [8.6, null, null]}}}, "fastest_reaction_by_r²SCAN+rVV10_at_400_C": {"equation": "O–H* + MoCl₅ → O–MoCl₄* + HCl", "doubts": ["Some of these results are doubtful; see the notes after them."], "sort": "exchange of its Cl with the face's O–H", "lengths_at_its_top_Å": {"O–H, parting": 1.43, "H–Cl, forming": 1.42, "Mo–O, forming": 1.87}, "reaction_energy_with_the_by_product_in_the_gas_eV": {"r²SCAN+rVV10": -0.8, "rev-vdW-DF2": -0.69, "optB88-vdW": -0.95, "HSE06-D3(BJ)": -1.0, "spread": "0.31 eV (39%)"}, "desorption_barrier_of_the_by_product_eV": "The products lie under 0.1 eV higher apart than where the path ended, which may be a strained state.", "vibrations": "calculated and from the clean face and estimated", "log10_prefactor_per_second_at_400_C": 14.5, "notes_on_the_results": {"doubts": ["Other bonds changed too, or an inhibitor was pushed up, and the energies include that."]}}, "other_reactions": [{"equation": "MoCl₅ → MoCl₄* + Cl*", "doubts": ["Some of these results are doubtful; see the notes after them."], "notes_on_the_results": {"doubts": ["At 400 °C its product mostly falls back.", "Its saddle wasn't followed down to the reactants and the products.", "Other bonds changed too, or an inhibitor was pushed up, and the energies include that."]}}], "notes_on_the_results": {"doubts": ["A proton of the surface has already moved in the bound state, from which no path was searched, so a barrier from it is an upper limit, and a rate that waits on it a lower one.", "Other bonds changed too, or an inhibitor was pushed up, and the energies include that.", "D3's coefficients for Mo switch near these structures, by a step of about 0.13 eV for each such atom, so HSE06-D3(BJ)'s values are less sure."]}}}, "comparison": {"about": "These are calculated steps on ideal slabs, and no forecast of whether or where a film grows, even where the methods agree. A rule that we built on such steps called 22 of 50 published cases of selective deposition rightly (44%), where always saying “no selectivity” gets 25. What follows comes from the same states as the rates above. The precursor's uptake is how often an empty site gains it for at least a second. Where the bound molecule stays that long, every collision is assumed to count, less any that a calculated saddle before that state turns back. Otherwise it's the collisions times the chance of its likeliest reaction that leaves its central atom there. It has a range where a product can fall back or carry that atom off, or where the whole molecule, if it ignored its neighbours, would fill most sites but leaves within a second, as the further step that uses that state up takes a second or no time. Where r²SCAN+rVV10 has a by-product leave within that second, its calculated exit is the further step, and gives no range. By our own criterion the inhibitor stays where a lone molecule takes the layer's form within 100 s at 100 Pa, and then can't return to the gas within a second. A form that loses an H to a metal, or an acidic one to a bare metallic nitride's N or a metal's adsorbed O (whose hop to the metal is assumed), stays instead unless it's over 0.2 eV uphill in free energy, with that H adsorbed or gone as H₂ at 0.1 Pa, and always where we lack the H's energy. The layer is then taken to be complete, unless heat removes one of its molecules, or takes one over the top of a scission on a metal (other than a β hydrogen's), within a second, which may only thin it, and the precursor then has no rate. Nor has it where a form that wouldn't last crosses such a top, or loses one of two fragments other than H, sooner than it returns to the gas. Otherwise, where no form stays the surface is taken to be clean, though a few molecules may still break there, and where only another form does, whose layer wasn't calculated, the precursor has no rate. A layer is full by our own cut-off on what a further molecule gains, and a missing molecule's site is as it was before the inhibitor came. Further bonds, cross-links and reactions of a molecule's leftover ligands are left out, and only a few sorts of loss were searched. A form that has given off a by-product is assumed not to return, though on a hydroxylated oxide it might, by taking a neighbouring OH's proton.", "the_inhibitor's_fate": {"Mo(110)": {"note": "These leave out its decomposition, which has no calculated rate.", "r²SCAN+rVV10": ["stays unless it decomposes", "stays unless it decomposes", "stays unless it decomposes"], "rev-vdW-DF2": ["stays unless it decomposes", "stays unless it decomposes", "stays unless it decomposes"], "optB88-vdW": ["stays unless it decomposes", "stays unless it decomposes", "stays unless it decomposes"]}, "Al₂O₃": {"r²SCAN+rVV10": ["thins or decomposes", "thins or decomposes", "thins or decomposes"], "rev-vdW-DF2": ["reacts too slowly to stay", "reacts too slowly to stay", "thins or decomposes"], "optB88-vdW": ["thins or decomposes", "thins or decomposes", "thins or decomposes"], "HSE06-D3(BJ)": ["thins or decomposes", "thins or decomposes", "thins or decomposes"], "ωB97M-V": ["reacts too slowly to stay", "thins or decomposes", "thins or decomposes"]}}, "log10_of_the_precursor's_uptake_on_Mo(110)_over_that_on_Al₂O₃": {"without the inhibitor": {"r²SCAN+rVV10": [0.0, 0.0, 0.0], "rev-vdW-DF2": [0.0, 0.0, 0.0], "optB88-vdW": [0.0, 0.0, 0.0], "spread": [0.0, 0.0, 0.0]}}, "at_400_C": {"the inhibitor": "By r²SCAN+rVV10, on Mo(110) the inhibitor stays unless it decomposes, and on Al₂O₃ it thins or decomposes. On Mo(110) no rate is given for the layer's loss by heat or H₂. On Al₂O₃ heat removes a better-held molecule of the layer in about 10^-9 s (FC₆H₄NH₂* → FC₆H₄NH₂, +1.4 eV). What that leaves can differ from the calculated gap. By rev-vdW-DF2, on Al₂O₃ it reacts too slowly to stay. The film's own surface is like Mo(110), so in this model further doses of the inhibitor would fare on the film as they do there.", "without the inhibitor": "By r²SCAN+rVV10, on Mo(110) the precursor binds by 6.8 eV and stays, and is assumed to be taken up at every collision, which is an upper limit, as any barrier on its way in is left out. On Al₂O₃ the precursor is taken up by reacting (O–H* + MoCl₅ → O–MoCl₄* + HCl), at about 10^4 s⁻¹. On Al₂O₃ part of that reaction's way has no calculated top, so the rate may be too high. Its calculated uptake is within tenfold on the two by all 3 methods. It's over 1 s⁻¹ on both by all 3 methods."}}}